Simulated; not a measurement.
{"formula": "MnInO3", "space_group": "P6_3cm", "property": "electronic permittivity and Born charges", "method": {"name": "HSE06 perturbation theory, with the ions held, on the structure from r²SCAN+U (U = 1.7 eV on Mn), in its magnetic order and averaged over that order's domains", "program": "dft", "known_error": "In our tests of HSE06 on 15 magnetic insulators, beside four in which it gave no value or didn't finish, the electronic permittivity was typically 6% from the measured one, and no crystal's mean error was much over 10%, except in two compounds of Eu, whose values were 20 and 51% too high."}, "notes": ["The indices and the reflectance, at normal incidence, hold well below the gap and above the vibrations, and the polarisability is by Clausius and Mossotti's relation. A single permittivity is a mean over directions, and the single index and the reflectance follow from the mean electronic permittivity. The principal indices are listed lowest first, and the birefringence is their spread.", "Tensors have x along a and y in the plane of a and b, and a Born tensor is that of the atom at its site's listed position, with a row for each direction of the field. An element's sites are numbered in the structure's order.", "The structure's stability wasn't tested in HSE06.", "The remaining notes are on the crystal's structure and ground state.", "In our tests on oxides, the gap in r²SCAN with a U missed measured ones by 0.5 eV on average, and was about as often too wide as too narrow.", "r²SCAN+U can choose the wrong magnetic order, or give one to a crystal that really has none."], "caution": "Some of these results are doubtful; see the notes after them.", "values": {"electronic_permittivity": 4.9, "refractive_index": 2.21, "principal_refractive_indices": [2.179, 2.179, 2.285], "birefringence": 0.106, "reflectance_below_the_gap": 0.143, "electronic_polarisability_Å3_per_formula_unit": 7.82, "electronic_permittivity_tensor": [[4.75, 0, 0], [0, 4.75, 0], [0, 0, 5.22]], "born_charges_e": [{"site": "Mn", "mean": 3.65, "tensor": [[3.3, 0, -0.29], [0, 3.44, 0], [-0.11, 0, 4.19]]}, {"site": "In1", "mean": 3.59, "tensor": [[3.48, 0, 0], [0, 3.48, 0], [0, 0, 3.8]]}, {"site": "In2", "mean": 3.56, "tensor": [[3.46, -0.11, 0], [0.11, 3.46, 0], [0, 0, 3.75]]}, {"site": "O1", "mean": -2.6, "tensor": [[-3.18, 0, 0], [0, -3.18, 0], [0, 0, -1.44]]}, {"site": "O2", "mean": -2.65, "tensor": [[-3.29, 0.03, 0], [-0.03, -3.29, 0], [0, 0, -1.37]]}, {"site": "O3", "mean": -2.29, "tensor": [[-1.78, 0, -0.2], [0, -1.84, 0], [-0.14, 0, -3.25]]}, {"site": "O4", "mean": -2.29, "tensor": [[-1.8, 0, -0.13], [0, -1.76, 0], [-0.15, 0, -3.31]]}]}, "structure": {"cell": {"a": 5.912, "c": 11.477}, "sites": [["Mn", "6c", 0.3347, 0, 0], ["In", "2a", 0, 0, 0.228], ["In", "4b", "1/3", "2/3", 0.2634], ["O", "2a", 0, 0, 0.026], ["O", "4b", "1/3", "2/3", 0.4831], ["O", "6c", 0.3097, 0, 0.8348], ["O", "6c", 0.3591, 0, 0.1646]], "relaxed_in": "r²SCAN+U (U = 1.7 eV on Mn)", "starting_structure": "a calculated one from the Materials Project"}, "ground_state": {"method": "r²SCAN+U", "program": "dft", "energy_above_hull_meV_per_atom": 0, "magnetic_order": "ferrimagnetic"}, "notes_on_the_results": {"notes": ["Where the gap without exact exchange is narrow or closed, as it is here, HSE06's electronic permittivity can be far off.", "The remaining notes are on the crystal's structure and ground state.", "The crystal's relaxation began in space group P-3c1 with 30 atoms in the primitive cell, and didn't keep that symmetry."]}, "run_times": {"this_property": ["HSE06 single point (30 atoms, 24 k-points, spin-polarised): 37 min on 16 vCPUs (AMD EPYC).", "HSE06 DFPT permittivity and Born charges with their ground state (30 atoms, 24 k-points, further k-points of its own for the field's response, spin-polarised): 19 min on 32 vCPUs (AMD EPYC).", "Together these used 20 vCPU-hours."]}}